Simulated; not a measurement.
{"formula": "BiSbTeSe2", "space_group": "R3m", "property": "the electronic and static permittivities, Born charges and optical vibrations at Γ", "method": {"name": "the dielectric response, starting from the crystal as relaxed in BLYP", "program": "our DFT code", "run_in": "BLYP", "as_run": ["Our DFT code calculated the response to a field and the vibrations at Γ by perturbation theory in BLYP, for the relaxed crystal."], "by_quantity": ["birefringence: BLYP, of the electrons alone, at long wavelengths; in size", "refractive index: BLYP, of the electrons alone, at long wavelengths"], "in_general": "Perturbation theory gives the electronic permittivity and, except in most magnets, the Born charges. Where it can't take the ground state's functional, another stands in. Harmonic vibrations give the ions' part. Against measurements, r²SCAN's electronic permittivity was typically 5% off (HSE06's 2%), at worst 31% high or 66% low, and the top frequency 3%. Across 120 crystals, r²SCAN's static permittivity was typically 4% off below 20, and 21% above. Our DFT code gives the electrons' response and force constants. A repeat uses VASP. Our own scripts take slopes where runs give only forces or Berry phases, impose symmetry and sum rules, find the modes, and apply Gonze and Lee's formulas.", "caveats": ["The real crystal has Bi and Sb mixed on one site, and Te and Se on another. This is an ordered model of it, with one element in each plane."]}, "notes": ["Our DFT code calculated the response to a field and the vibrations at Γ by perturbation theory in BLYP, for the relaxed crystal."], "caution": "Some of these results are doubtful; see the notes after them.", "structure": {"cell": {"a": 4.326, "c": 45.564}, "sites": [["Bi", "3a", 0, 0, 0], ["Sb", "3a", 0, 0, 0.2485], ["Te", "3a", 0, 0, 0.8768], ["Se", "3a", 0, 0, 0.367], ["Se", "3a", 0, 0, 0.6231]], "relaxed_in": "BLYP", "starting_structure": "a calculated one, made by putting other elements into a structure from the Materials Project or the Crystallography Open Database and relaxing it with the learned potential PET-OMat"}, "values": {"electronic_permittivity": 11.08, "static_permittivity": 84.8, "refractive_index": 3.328, "birefringence": 2.311, "lowest_optical_vibration_at_Γ_in_cm⁻¹": 33, "highest_vibration_at_Γ_without_the_longitudinal_shift_in_cm⁻¹": 166, "highest_vibration_at_Γ_with_the_longitudinal_shift_in_cm⁻¹": 167}, "notes_on_the_results": {"notes": ["Electronic permittivity ε∞, with the ions held: 15.33 in the plane of a and b and 2.57 along c, with a mean of 11.08. Well below the gap and above the vibrations, the mean gives a refractive index of 3.328, and the birefringence is 2.311, with the lower index for a field along c. In BLYP, whose gaps are usually too narrow, the least direct gap is only 1.15 eV, and spin–orbit coupling is left out, so the index and the figures that follow from it may be far off.", "Born charges in e, as means over directions: Bi +4.84 (principal values +0.60, +6.96 and +6.96), Sb +4.41 (principal values +0.51, +6.36 and +6.36), Te −2.34 (principal values −3.43, −3.43 and −0.16), Se1 −3.05 (principal values −4.44, −4.44 and −0.26), Se2 −3.86 (principal values −5.45, −5.45 and −0.69). For a shift and a field along c they are +0.60, +0.51, −0.16, −0.26 and −0.69.", "Static permittivity, with the ions free and the cell held: 126 in the plane of a and b and 2.67 along c, with a mean of 84.8. Of the 73.7 that the ions add to the mean, 68.0 comes from the vibration at 48 cm⁻¹ (kinetic energy 56% Se and 35% Sb). The lowest vibration that adds 0.1 or more is at 33 cm⁻¹ (48% Bi, 25% Te and 20% Sb), and adds 5.24. The polar vibrations' mean frequency, weighted by what each adds and taken over inverse squares, is 47 cm⁻¹.", "Optical vibrations at Γ, without the longitudinal shift, in cm⁻¹: 33* (×2), 48* (×2), 59*, 106* (×2), 119* (×2), 133*, 155*, 166*. Those marked * are infrared-active. The lowest one's kinetic energy is 48% Bi, 25% Te and 20% Sb, and the highest one's 53% Sb, 29% Te and 14% Se. With the field that a long polar wave brings, the highest frequency in any direction is 167 cm⁻¹."], "on_the_method": {"caveats": ["In BLYP, whose gaps are usually too narrow, the least direct gap is only 1.15 eV, and spin–orbit coupling is left out, so the index and the figures that follow from it may be far off.", "Its layers, chains or molecules are all but unbound in this functional, so its volume probably depends on where the relaxation stopped."]}}, "run_times": {"this_calculation": ["Our DFT code, BLYP DFPT Γ-point phonons, permittivity and Born charges with their ground state (5 atoms, 98 k-points, 784-point k-mesh for the density and further k-points of its own for the field's response, cell with vacuum): 3.5 min on 4 vCPUs (AMD EPYC).", "Our DFT code, BLYP DFPT Γ-point phonons with their ground state (5 atoms, 432 k-points, cell with vacuum): 82 s on 16 vCPUs (Intel Xeon).", "Together these used 36 vCPU-minutes."]}}